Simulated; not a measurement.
{"formula": "C6H8CdN6O6", "space_group": "P2_1/c", "property": "relaxed structure and formation energy", "method": {"name": "r²SCAN+rVV10", "program": "dft", "known_error": "On molecular and organic crystals with hydrogen in our tests, none with a Hubbard U, it put 14 formation energies 0.1 eV per atom below their measured enthalpies, and made volumes 5% too small, on average. Its competing phases and elements may have used any of our builds. Put on one zero, their energies agreed within 0.13 meV per atom in nine of ten, but about one magnetic run in fifty ended in another state."}, "notes": ["The hull is built from a list of measured and predicted phases of these elements, in the same method. Most of those were relaxed by a learned potential and then loosely by DFT, which in a few left the potential's cell as it was.", "The formation energy leaves out zero-point energy, which matters with so much hydrogen, and in our tests those of compounds rich in N–H bonds lay 0.06 to 0.19 eV per atom below their measured enthalpies.", "The cohesive energy is relative to free atoms, and not to free molecules.", "An organic compound can lie far above the hull and still keep, since its bonds change only over high barriers.", "The groups are judged by their atoms' distances, and leave out bonds to metals.", "A label such as C1 counts that element's sites, in the structure's order.", "The formation energy is relative to hcp Cd, graphite, O₂ molecules, N₂ molecules and H₂ molecules.", "Our list of phases has no other structure of this formula, so none was compared.", "In a crystal of molecules, the gap in r²SCAN+rVV10 was typically 35 to 45% narrower than by G₀W₀ in our tests."], "values": {"formation_energy_eV_per_atom": -0.576, "energy_above_hull_meV_per_atom": 141, "cohesive_energy_eV_per_atom": 4.73, "band_gap_eV": 4.54, "gap_is_direct": true, "least_direct_gap_eV": 4.54, "density_g_per_cm3": 2.31, "volume_Å3_per_atom": 9.91, "magnetic_order": "none", "covalent_groups_of_non_metals_per_formula_unit": {"C3H2N3O2": 2, "H2O": 2}, "dimensions_of_bonding": 0, "is_polar": false, "nearest_neighbours_Å": {"O–H": 0.98, "N–H": 1.04, "C–H": 1.08, "C–O": 1.25, "C–N": 1.32, "Cd–O": 2.31}, "neighbours": {"Cd": "4 O (2 at 2.31 and 2 at 2.32 Å) and 2 N at 2.31 Å [CdO₄N₂ octahedron, angles 73 to 107°]", "C1": "2 O at 1.25 and 1.26 Å (125° apart) and 1 C at 1.49 Å", "C2": "2 N at 1.32 and 1.36 Å and 1 C at 1.49 Å", "C3": "1 H at 1.08 Å and 2 N at 1.33 and 1.34 Å (N–C–N 109°)", "O1": "2 H at 0.98 Å (110° apart) and 1 Cd at 2.31 Å", "O2": "1 C at 1.26 Å and 1 Cd at 2.32 Å (C–O–Cd 117°)", "O3": "1 C at 1.25 Å", "N1": "2 C at 1.33 and 1.36 Å (104° apart) and 1 Cd at 2.31 Å", "N2": "1 C at 1.32 Å and 1 N at 1.34 Å (C–N–N 103°)", "N3": "1 H at 1.04 Å, 1 C at 1.34 Å and 1 N at 1.34 Å (C–N–N 111°)", "H1": "1 O at 0.98 Å, facing 1 O at 1.75 Å (O–H···O 159°)", "H2": "1 O at 0.98 Å, facing 1 O at 1.71 Å (O–H···O 159°)", "H3": "1 C at 1.08 Å", "H4": "1 N at 1.04 Å, facing 1 O at 1.67 Å (N–H···O 167°)"}, "lowest_mixture_of_other_formulas": [{"formula": "NH4CH2O2N", "space_group": "Ibam", "share_of_atoms": 0.458, "formation_energy_eV_per_atom": -0.731, "structure_is_from": "the Materials Project"}, {"formula": "CdCO3", "space_group": "R-3c", "share_of_atoms": 0.185, "formation_energy_eV_per_atom": -1.547, "structure_is_from": "the Materials Project"}, {"formula": "C", "share_of_atoms": 0.134}, {"formula": "N2", "space_group": "P4_2/mnm", "share_of_atoms": 0.13, "formation_energy_eV_per_atom": -0.047, "structure_is_from": "the Materials Project"}, {"formula": "NH4HCO3", "space_group": "Pccn", "share_of_atoms": 0.093, "formation_energy_eV_per_atom": -0.965, "structure_is_from": "the Materials Project"}], "energy_above_that_mixture_meV_per_atom": 141}, "measured": ["Measured at 298 K: a = 9.272 Å, b = 8.832 Å, c = 6.971 Å and β = 92.23° (Zhu et al., Acta Crystallographica E, 2007; COD 2217234). The relaxed volume is 6.2% smaller. In the measured cell, the relaxed fractional coordinates put every atom but H within 0.11 Å of its measured place, and every H within 0.27 Å. A measured place of H is often rough, above all where it was found with X-rays, which hardly see H and put it too near the atom that it is bonded to.", "Measured: volume 10.56 Å³/atom (298 K, diffraction)."], "structure": {"cell": {"a": 9.318, "b": 8.695, "c": 6.608, "beta": 90.76}, "sites": [["Cd", "2a", 0, 0, 0], ["C", "4e", 0.227, 0.2438, 0.5759], ["C", "4e", 0.2994, 0.1111, 0.1381], ["C", "4e", 0.3237, 0.6239, 0.7123], ["O", "4e", 0.0973, 0.594, 0.2055], ["O", "4e", 0.1039, 0.2425, 0.9949], ["O", "4e", 0.2888, 0.1182, 0.6086], ["N", "4e", 0.2274, 0.5249, 0.6409], ["N", "4e", 0.4339, 0.1005, 0.2031], ["N", "4e", 0.4467, 0.5495, 0.7489], ["H", "4e", 0.0249, 0.6335, 0.1101], ["H", "4e", 0.1606, 0.5199, 0.138], ["H", "4e", 0.3072, 0.745, 0.7379], ["H", "4e", 0.4558, 0.0924, 0.697]], "relaxed_in": "r²SCAN+rVV10", "before_relaxation": {"source": "a measured one from the Crystallography Open Database", "space_group": "P2_1/c", "cell": {"a": 9.272, "b": 8.832, "c": 6.971, "beta": 92.23}, "sites": [["Cd", "2a", 0, 0, 0], ["C", "4e", 0.2259, 0.2451, 0.5702], ["C", "4e", 0.2995, 0.1123, 0.1356], ["C", "4e", 0.3259, 0.6186, 0.7057], ["O", "4e", 0.0921, 0.5865, 0.2151], ["O", "4e", 0.1027, 0.2387, 0.9897], ["O", "4e", 0.2867, 0.1215, 0.6013], ["N", "4e", 0.2289, 0.5228, 0.6335], ["N", "4e", 0.4348, 0.1039, 0.2024], ["N", "4e", 0.448, 0.5451, 0.7456], ["H", "4e", 0.0262, 0.6228, 0.1404], ["H", "4e", 0.1369, 0.5171, 0.1574], ["H", "4e", 0.311, 0.7215, 0.7255], ["H", "4e", 0.4745, 0.0865, 0.7073]]}}, "notes_on_the_results": {"notes": ["DFT reaches this structure both by itself and after a learned potential has taken the relaxation's first steps. No distortion of lower symmetry was looked for, except any that an order of spins or orbitals brings, so the crystal may be unstable against one.", "Its volume ends 6% smaller than in the measured structure from which it began. The calculation leaves out thermal and zero-point expansion.", "The strongest bonds, judged by their lengths, form separate CdC₆O₆N₆H₈ groups, and the shortest contact between those is O–H at 1.67 Å. Between atoms other than H it is O–O at 2.65 Å.", "The relaxed crystal is itself among the listed phases, and the Materials Project or the COD lists a sample in its space group.", "No moments survive from a start with parallel spins.", "The band gap is direct, at the zone-boundary point k = (0.5, 0, 0). The conduction bands are as low at a point near k = (0, 0.17, 0), to within 0.01 eV. Here k is in the reciprocal axes of the conventional cell."]}, "run_times": {"relaxation_and_ground_state": ["The learned potential PET-MAD, first guess at the structure, which DFT may not use (54 atoms): 22 s on 4 vCPUs (AMD EPYC).", "r²SCAN+rVV10 single point, 2 runs (54 atoms, 16 k-points, spin-polarised): 28 to 32 s each on 4 vCPUs.", "r²SCAN+rVV10 relaxation, 3 runs (54 atoms): from 38 s (12 k-points, 7 steps) to 2.8 min (16 k-points, 11 steps) on 4 vCPUs (Intel Xeon), summing to 4.3 min.", "r²SCAN+rVV10 relaxation, 2 runs (54 atoms, 2 steps): 14 s (24 k-points) and 17 s (72 k-points) on 16 vCPUs.", "r²SCAN+rVV10 single point with band energies, 3 runs (54 atoms, 24 k-points): from 13 s (bands at 34 k-points) to 21 s (bands at 58 k-points) on 16 vCPUs, summing to 50 s.", "r²SCAN+rVV10 single point with band energies (54 atoms, 24 k-points, bands at 43 k-points): 60 s on 4 vCPUs (Intel Xeon 6975P-C).", "Together these used 48 vCPU-minutes."]}}